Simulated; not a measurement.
{"formula": "La3CuZn3", "space_group": "Imm2", "property": "orbital make-up of the electronic states", "method": {"name": "r²SCAN, with Löwdin's projections of the states", "program": "our DFT code", "known_error": "In our tests on 61 crystals, our DFT code and VASP agreed within 0.05 eV on a centre and 1 point on a share nine times in ten, but another choice of orbitals often changes a share by 10 to 60% of itself, and typically moves a centre by 0.1 eV, or by 0.3 for an early metal's d and 0.7 for a metal's p."}, "notes": ["Our DFT code projects the states on free atoms' orbitals, made orthogonal by Löwdin's method, and our own script averages over energy, so counts and shares are approximate.", "A shell's centre is the mean energy of the middle 80% of its filled states, over all its element's atoms, and its marks are the means around their 10% and 90% points. Its count includes its share of the bonds, so a formally empty shell has one too.", "In our tests against measurement (in arXiv:1505.05245 and arXiv:2007.11150), r²SCAN put the d states of Zn and Cd 1.6 to 3.2 eV too high.", "Energies are from the Fermi level, and states are counted down to −12 eV, or −17 for La 5d and Zn 3d. A shell may have gaps between its marks, so its centre is a mean and needn't be a level. Weight in a distant band can pull a mark far out, and the centre too.", "Densities of states are of both spins, and are converged to about 5%, except beside narrow peaks and in dips. Those at the Fermi level are averaged over about 0.1 eV, so beside a steep edge they take in its tail.", "The rest of the states lies in shells that aren't named, such as most elements' outer s, or in no orbital, as between the atoms. Most metals' empty p shells aren't projected on, so their neighbours' counts and shares take in part of that weight.", "The d shell of La is wide enough to take in part of the neighbours' states, so its weight in the filled states and at the Fermi level can be too high.", "The f shell of La is empty in the free atom, so its count is mixed in from other states, and its weight in the filled states and at the Fermi level depends much on the projection."], "structure": {"cell": {"a": 3.766, "b": 4.57, "c": 19.956}, "sites": [["La", "2a", 0, 0, 0], ["La", "2a", 0, 0, 0.3745], ["La", "2b", 0, 0.5, 0.1817], ["Cu", "2b", 0, 0.5, 0.62], ["Zn", "2a", 0, 0, 0.5515], ["Zn", "2a", 0, 0, 0.819], ["Zn", "2b", 0, 0.5, 0.7479]], "relaxed_in": "r²SCAN", "starting_structure": "a calculated one from the Alexandria database"}, "values": {"filled_shells": {"La 5d": {"electrons_per_atom": 2.6, "centre_eV": -1.59, "lower_mark_eV": -4.6, "upper_mark_eV": -0.2}, "La 4f": {"electrons_per_atom": 0.2, "centre_eV": -1.12, "lower_mark_eV": -4.2, "upper_mark_eV": -0.1}, "Cu 3d": {"electrons_per_atom": 9.7, "centre_eV": -3.17, "lower_mark_eV": -3.5, "upper_mark_eV": -2.8}, "Zn 3d": {"electrons_per_atom": 9.9, "centre_eV": -7.28, "lower_mark_eV": -7.5, "upper_mark_eV": -7.1}}, "states_at_the_fermi_level_per_eV_per_atom": 0.89, "mean_states_per_eV_per_atom_in_ranges_from_the_fermi_level": {"−1.5 to 0 eV": 0.71, "−0.3 to 0 eV": 0.8, "0 to 0.3 eV": 0.95, "0 to 1.5 eV": 0.92}, "shares_at_the_fermi_level_percent": {"La 5d": 64, "La 4f": 7, "Cu 3d": 1, "Zn 3d": 1, "the rest": 27}, "states_at_the_fermi_level_per_eV_per_atom_of_its_element": {"La 5d": 1.34, "La 4f": 0.15, "Cu 3d": 0.085, "Zn 3d": 0.012}}, "ground_state": {"method": "r²SCAN", "program": "our DFT code", "energy_above_hull_meV_per_atom": 31, "magnetic_order": "none"}, "notes_on_the_results": {"notes": ["Within 1.5 eV of the Fermi level the density of states, per eV and atom and averaged over about 0.1 eV, is highest (1.26) at +0.35 eV. It stays above half of that from −1.18 to +1.18 eV. Within 1.5 eV of the Fermi level it is lowest (0.27) at the lower end of that range."]}, "run_times": {"this_property": ["Our DFT code, r²SCAN single point with density of states (7 atoms, 10×10×10 k-mesh, 18×18×18 k-mesh for the density of states): 92 s on 16 vCPUs (AMD EPYC)."]}}